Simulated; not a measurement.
{"formula": "Y3CuGeSe7", "space_group": "P6_3", "property": "point defect", "of": {"defect": "Tb on Y's site"}, "method": {"name": "r²SCAN supercell at one k-point, searched from several starting structures in PBEsol, corrected for its size, and set against HSE06's band edges, with the 4f electrons of Tb held in the core, as many as Tb³⁺ has", "program": "VASP 6.6.1, with our DFT code for the band edges and the permittivity, and pydefect 0.10.1 for the correction", "known_error": "This sort of defect wasn't checked systematically, but donors' levels deeper than 0.1 eV were 0.4 eV from measured ones on average, and anion vacancies' 0.6 eV; any level at which the 4f shell of Tb gains or loses an electron is missing, and so is any charge that needs one, and localised holes were up to 0.8 eV too deep; formation energies were 0.5 eV off for Schottky and Frenkel pairs, nearly all in halides, and a like calculation of neutral oxygen vacancies was 0.8 eV off."}, "notes": ["Charges from +2 to −2 were calculated, in a supercell of 48 atoms whose images lie 10.3 Å apart. There, at one mean-value k-point, away from Γ, VASP relaxed 15 defect structures with PBEsol, and then, with r²SCAN, the best at each charge that the defect held. A relaxation stops, often at its first step in the second functional, once it is predicted to gain under 4 meV more in the first or 8 meV in the second, and that gain is counted. One that runs out of steps may have up to 50 meV left. The size correction (after Kumagai and Oba) uses a static permittivity of 16.2 to 16.9 by axis.", "The 4f electrons of Tb are held in the core, so any band edge, level or trapping that they would bring is left out.", "The remaining notes are on the crystal's structure and ground state.", "r²SCAN puts Cu's and Ag's filled d levels too high, so such a compound's gap is typically 0.6 to 1.1 eV too narrow, and can close."], "caution": "Some of these results are doubtful; see the notes after them.", "structure": {"cell": {"a": 10.267, "c": 6.18}, "sites": [["Y", "6c", 0.1406, 0.3573, 0], ["Cu", "2a", 0, 0, 0.4282], ["Ge", "2b", "1/3", "2/3", 0.5832], ["Se", "2b", "1/3", "2/3", 0.2038], ["Se", "6c", 0.0938, 0.5724, 0.7456], ["Se", "6c", 0.1064, 0.2615, 0.4491]], "relaxed_in": "r²SCAN", "starting_structure": "a calculated one from the Materials Project"}, "values": {"host_band_gap_eV": 2.06, "stable_charges": [1, 0], "transition_levels": [{"charges": "+1/0", "above_valence_band_eV": 0.03, "below_conduction_band_eV": 2.04}], "formation_energy_with_fermi_level_at_valence_band_top_eV": {"+1": -0.01, "0": 0.01}, "formation_energy_with_fermi_level_in_mid_gap_eV": 0.01, "growth_for_these_energies": {"favours_the_defect": "most", "chemical_potentials_from_elements_at_0_K_eV": {"Tb": -4.81, "Y": -4.78}, "in_equilibrium_with": ["the phases into which the crystal would decompose, in its place", "elemental Ge", "solid GeSe₂ from the Materials Project", "solid Y₂Se₃ from the Materials Project", "solid Cu₅Ge₂Se₇ (structure by analogy)", "solid Tb₃CuGeSe₇ from the Materials Project"]}, "unpaired_electrons_outside_4f_shells": {"+1": 1, "0": 0}}, "ground_state": {"method": "r²SCAN", "program": "our DFT code", "energy_above_hull_meV_per_atom": 9, "magnetic_order": "none"}, "notes_on_the_results": {"notes": ["Aligned by the mean electrostatic potential, HSE06's valence-band top lies 0.40 eV below r²SCAN's, and its conduction-band bottom 0.17 eV above r²SCAN's, whose gap is 1.49 eV with the supercell's settings. Unless it is said below, a deep level stays put while those edges move, so its depth changes by that edge's shift.", "At the level (+1/0) the hole is localised on a single Cu (one with 3 Se neighbours), though it is at the point of spreading. Its energy is taken from the orbital that it empties, in the distorted cell with that orbital filled, since r²SCAN would spread it out, and moves with the valence-band top from r²SCAN to HSE06. In our tests holes that spread this far over their neighbours came out 0.2 to 0.3 eV too deep in a cell of the usual size.", "At a charge of 0, it has 7 Se at 2.85 to 3.20 Å and 1 Cu at 3.21 Å, where Y had 7 Se at 2.85 to 3.22 Å and 1 Cu at 3.23 Å. At a charge of +1 the defect has the localised hole. 33% of its orbital is on one Cu, with 26% in all on three Se nearby. The Cu's 3 bonds to Se, of 2.34 Å, change by between −0.03 and +0.01 Å.", "These energies put the crystal 9 meV per atom above its competing phases of other formulas, which is within the functional's error, so it is taken as level with them, which narrows the chemical potentials' range or fixes them.", "These further numbers aren't settled. The distortion that traps the hole costs 0.20 eV, so that its light would peak at 1.84 eV.", "With the Fermi level less than 0.01 eV above the valence-band top its energy is below zero, so it would form until it had pushed the Fermi level back.", "At a charge of +1 the hole is no deeper than so loose a carrier can come out too deep, so it may not be localised at all. The level (+1/0) lies so near the valence-band top that the charge +1 may not be stable. An electron that might trap itself beside it wasn't sought. Only the nearest neighbours are listed, so longer bonds may be left out."]}, "run_times": {"this_property": ["Our DFT code, r²SCAN single point (24 atoms, 36 k-points): 33 s on 4 vCPUs (AMD EPYC).", "Our DFT code, HSE06 single point with band energies (24 atoms, 45 k-points, bands at 2 k-points): 3.8 min on 32 vCPUs (AMD EPYC).", "Our DFT code, r²SCAN single point with band energies (24 atoms, 45 k-points, bands at 4 k-points): 33 s on 4 vCPUs (AMD EPYC).", "Our DFT code, r²SCAN DFPT Γ-point phonons, permittivity and Born charges with their ground state (24 atoms, 45 k-points, further k-points of its own for the field's response): 3.3 min on 16 vCPUs (AMD EPYC).", "pydefect, finite-size charge corrections, 17 runs: 2 to 3 s each on 4 vCPUs (Intel Xeon), summing to 36 s.", "Its runs, timed or not, include those on the perfect crystal, and any on an element, but not those behind its hull of competing phases."]}}